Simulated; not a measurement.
{"formula": "KAg2HfF8", "space_group": "P-1", "property": "refractive index and optical absorption", "method": {"name": "r²SCAN by independent particles, moved to HSE06's gap, without excitons, local fields, phonons or spin–orbit coupling", "program": "dft", "known_error": "We have no test on magnets, and in our tests on 54 other crystals with direct gaps over 1.2 eV, it missed the refractive index measured below the gap by 3% on average."}, "notes": ["The onsets share the error of HSE06's gap. We have no test on such magnets, and in our tests on 44 magnetic insulators of 3d metals HSE06 missed the measured gap by 0.7 eV on average.", "The remaining notes are on the crystal's structure and ground state.", "r²SCAN can choose the wrong magnetic order, or give one to a crystal that really has none."], "caution": "Some of these results are doubtful; see the notes after them.", "values": {"refractive_index_at_long_wavelengths": 1.89, "electronic_permittivity": 3.58, "refractive_index_at_589_nm": 1.37, "refractive_index_at_589_nm_by_polarisation": {"at 15° from c": 0.85, "at 20° from a": 1.51, "at 28° from b": 1.63}, "birefringence_at_long_wavelengths": 0.868, "birefringence_at_589_nm": 0.784, "abbe_number": null, "onset_of_direct_absorption_at_1_per_μm_eV": 1.25, "onset_above_band_gap_eV": 0.01, "onset_of_direct_absorption_at_10_per_μm_eV": 1.27, "direct_absorption_at_589_nm_per_μm": 3.5, "efficiency_of_an_ideal_solar_cell_0.5_μm_thick_by_direct_absorption_percent": 21.6}, "structure": {"cell": {"a": 4.739, "b": 5.372, "c": 7.545, "alpha": 94.5, "beta": 91.74, "gamma": 93.69}, "sites": [["K", "1a", 0, 0, 0], ["Ag", "2i", 0.4637, 0.4926, 0.763], ["Hf", "1b", 0, 0, 0.5], ["F", "2i", 0.1242, 0.7737, 0.2988], ["F", "2i", 0.1545, 0.7951, 0.6856], ["F", "2i", 0.3519, 0.2365, 0.5069], ["F", "2i", 0.4821, 0.2644, -0.0047]], "relaxed_in": "r²SCAN", "starting_structure": "a calculated one from the Alexandria database"}, "ground_state": {"method": "r²SCAN", "program": "dft", "energy_above_hull_meV_per_atom": 77, "magnetic_order": "antiferromagnetic", "kind_of_order_is_decided_in_this_method": false}, "notes_on_the_results": {"notes": ["Every transition is moved up by 0.69 eV, which makes the least direct gap 1.25 eV, as in HSE06. That is also its band gap, to within 0.02 eV.", "The transition across r²SCAN's least direct gap is weak: its Kane energy 2|p|²/m is 0.09 eV, as a mean over polarisations. No transition at that point up to 3.0 eV higher has a mean Kane energy of 1 eV. But absorption is strong just above that gap, so the transition across the least direct gap doesn't describe the edge.", "Some polarisation reaches 1 per μm at 1.25 eV, and at 1.59 eV all of them do, a spread of 0.34 eV. The first polarisation lies at 11° from c and the last nearly perpendicular to the bc plane, 77° apart.", "Up to 8 eV, the mean ε₂, smoothed by 0.1 eV, has peaks of 7.8 at 1.3 eV, 0.32 at 2.0 eV, 2.3 at 3.5 eV and 0.65 at 4.4 eV.", "Light of 589 nm lies above the direct gap, so the index there is the real part of a complex one, which we haven't tested and which can change fast with the wavelength. The mean index rises by 0.1677 from 656 to 486 nm, for an Abbe number of 2.2, which doesn't count, since the crystal absorbs at or near those wavelengths.", "Sunlight (AM1.5G) offers 37.9 mA/cm² above the band gap of 1.24 eV, of which a film 500 nm thick on a mirror, with no reflection at its front, absorbs 25.1. With only the radiative loss of a perfect absorber with that gap, a film's efficiency would be 21.6%. That is as uncertain as the absorption near the edge.", "The shift exceeds the gap that it corrects, so the strength of the absorption near the edge is uncertain. Where that absorption is strong, the index is uncertain too, even at long wavelengths. In a magnet one shift for all transitions is crude, and those within an ion's own shell, which colour many such crystals, are missing.", "The remaining notes are on the crystal's structure and ground state.", "The magnetic order is undecided, since the lowest states are too close to rank with confidence.", "The gap depends on the order: in r²SCAN and on the same k-points, another state, with a net moment of 1.0 μB per formula unit, has a gap that is 0.22 eV narrower.", "Where a spin is spread over several atoms, as here, the gap in r²SCAN was typically about half of HSE06's in our tests."]}, "run_times": {"this_property": ["HSE06 single point with band energies (24 atoms, 24 k-points, bands at 4 k-points, spin-polarised): 2.3 min on 16 vCPUs (Intel Xeon).", "r²SCAN single point with independent-particle optics (24 atoms, 108 k-points, 218 bands, k·p interpolation between the k-points, spin-polarised): 2.1 min on 16 vCPUs (AMD EPYC).", "r²SCAN single point with independent-particle optics (24 atoms, 108 k-points, 1 k-point for the optics, 42 empty bands, spin-polarised): 58 s on 16 vCPUs (Intel Xeon).", "Together these used 85 vCPU-minutes."]}}